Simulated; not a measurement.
{"material": "amorphous Si₁₄Ge₅Se₈₁", "family": "infrared chalcogenide glasses", "design": {"base": "Se", "second": "Ge", "second_percent": 5, "third": "Si", "third_percent": 14, "fourth": null, "fourth_percent": 0}, "nominal_atomic_percent": {"Ge": 5.0, "Se": 81.0, "Si": 14.0}, "method": "One cell of this glass, which learned potentials quenched from the melt and DFT then relaxed. One cell's values scatter about the glass's. The melts were cooled under a load, which was chosen to bring six trial glasses near their measured densities. So fast a quench leaves more disorder than a real glass has, and the composition may really crystallise or unmix. VASP then calculated the cells in r²SCAN+rVV10 at one k-point, without spin. A cell counts as relaxed if no force is over 0.15 eV/Å. A learned potential proposes how the ions follow a strain or a field, and directions in which it slides are pinned. That can leave one cell's modulus a fifth too high. The moduli are Voigt's averages, an upper bound. Neighbours are counted within 0.4 Å of the sum of their covalent radii but not across four-membered rings, and their means are over the atoms. The mean bond length averages each kind of bond's median. The formation energy is from the elements' crystals and molecules, whose runs had their own cutoff and k-meshes, with no correction. The electrons' responses are plain r²SCAN's. The spectrum is of independent electrons on a finer mesh, with the empty bands raised by HSE06's shift. Tauc's line is fitted where α is 100,000 to 400,000 per cm. The index is at 1550 nm, from that spectrum alone. The index leaves out the defects' absorption, below the Tauc gap or under 0.25 eV in r²SCAN. A nearly gapless cell's index can be a fifth from the others'.", "check_against_measurements": {"summary": "Against measurements on chalcogenide films and glasses, this method's mean error, and its root-mean-square error in a change, were: density 3% low and 4% (32 cases, and 1 with no value); Young's modulus 14% low and 20% (32 cases); index 7% high and 11% (18 cases); dielectric constant κ 4% high and 24% (8 cases, and 2 with no value); Tauc gap 22% low and 29% (27 cases). Over amorphous materials of all sorts, they were 1% high and 2% for 50 bond lengths, and 1% high and 13% for 53 coordination numbers. Between like materials the Tauc gap did no better than predicting no change. There were too few cases to judge dielectric constant κ. No formation energy or thermal conductivity was compared.", "properties": {"density": {"bar": "met", "least_change_taken_as_resolved": "10%"}, "Young's modulus": {"bar": "missed, with an error in a change of 20%, against a bar of 13% and 44% for predicting no change", "least_change_taken_as_resolved": "22%"}, "refractive index": {"bar": "missed, with an error in a change of 11%, against a bar of 3.5% and 22% for predicting no change", "least_change_taken_as_resolved": "13%"}, "mean bond length": {"bar": "missed, with an error in a change of 2.7% among films, against a bar of 2% and 22% for predicting no change", "least_change_taken_as_resolved": "4%"}, "mean coordination number": {"bar": "missed, with an error in a change of 13% (15% among films), against a bar of 10% and 69% for predicting no change", "least_change_taken_as_resolved": "17%"}}, "failed": {"Tauc gap, between like materials": "an error in a change of 29%, against a bar of 9% and 24% for predicting no change"}}, "atoms_in_the_cell": {"Ge": 5, "Se": 81, "Si": 14}, "density_g_per_cm3": 3.904, "youngs_modulus_gpa": 14.618, "mean_coordination": 2.38, "mean_bond_length_angstrom": 2.331, "formation_energy_ev_per_atom": -0.168, "bulk_modulus_gpa": 10.858, "shear_modulus_gpa": 5.73, "failures": [], "structure_from_the_learned_potential": {"cubic_cell_side_angstrom": 14.517, "positions_angstrom": {"Ge": [[1.318, 10.935, 9.16], [3.638, 1.889, 11.303], [2.138, 5.896, 3.174], [0.492, 14.082, 8.042], [9.199, 9.31, 6.001]], "Se": [[1.239, 8.371, 0.038], [8.584, 4.509, 13.773], [9.302, 11.421, 4.89], [8.82, 2.019, 8.916], [5.054, 12.812, 10.524], [11.311, 6.29, 1.344], [10.66, 9.404, 7.875], [10.078, 11.197, 0.926], [4.468, 3.824, 4.829], [6.272, 8.96, 12.253], [12.534, 9.915, 6.511], [9.383, 0.473, 5.498], [10.472, 4.631, 5.494], [9.925, 2.837, 2.508], [3.858, 8.264, 5.296], [7.917, 12.062, 1.052], [4.144, 10.334, 14.461], [2.928, 14.507, 12.49], [13.372, 7.951, 9.632], [5.876, 5.333, 5.873], [14.278, 13.508, 13.858], [5.698, 13.725, 6.004], [13.597, 11.441, 9.815], [2.485, 12.822, 8.32], [11.07, 12.077, 13.516], [14.491, 2.052, 11.659], [3.82, 5.038, 1.679], [11.796, 2.389, 13.889], [6.589, 12.874, 12.271], [4.428, 11.869, 5.335], [9.022, 6.037, 4.373], [9.845, 11.159, 11.728], [2.631, 4.87, 14.118], [11.235, 4.217, 10.774], [7.567, 2.921, 2.752], [4.565, 10.559, 10.024], [4.787, 3.699, 8.727], [10.232, 5.48, 7.723], [12.383, 0.61, 2.294], [8.599, 12.974, 11.012], [6.242, 7.224, 13.892], [10.081, 8.108, 4.131], [7.953, 7.71, 0.971], [8.328, 1.113, 14.033], [5.825, 7.257, 4.449], [12.064, 2.188, 7.604], [4.66, 1.381, 9.232], [4.352, 8.275, 0.814], [14.007, 6.503, 6.187], [14.26, 4.963, 8.0], [5.421, 3.058, 12.411], [10.542, 7.569, 12.677], [7.458, 5.662, 10.615], [13.461, 9.136, 14.397], [3.841, 6.222, 11.288], [0.638, 6.384, 9.608], [7.95, 13.777, 2.699], [10.895, 2.053, 11.758], [4.405, 12.399, 1.741], [2.383, 8.27, 3.49], [7.111, 12.878, 7.698], [2.304, 4.695, 5.216], [10.609, 13.162, 8.221], [13.854, 13.784, 10.103], [4.977, 1.321, 1.172], [0.028, 5.498, 2.202], [1.114, 1.867, 0.843], [7.76, 9.224, 9.181], [2.264, 0.829, 5.497], [1.797, 3.452, 11.121], [7.119, 8.535, 6.913], [0.768, 13.07, 2.905], [5.524, 11.152, 3.41], [1.456, 9.431, 7.295], [2.489, 10.172, 11.078], [13.748, 5.638, 13.094], [13.747, 13.222, 6.213], [13.631, 1.764, 3.941], [1.176, 1.743, 7.398], [4.482, 7.362, 9.278], [4.235, 0.041, 2.972]], "Si": [[13.946, 8.42, 7.456], [9.564, 6.448, 14.436], [5.421, 4.609, 10.765], [12.35, 7.196, 14.005], [9.059, 12.977, 6.529], [7.228, 1.047, 1.499], [10.247, 0.814, 7.579], [9.72, 2.786, 0.233], [0.996, 0.84, 13.333], [6.507, 7.708, 10.309], [0.793, 6.127, 0.137], [10.565, 3.492, 8.747], [14.403, 0.011, 1.383], [0.324, 14.455, 4.653]]}}, "structure_relaxed_by_dft": {"cubic_cell_side_angstrom": 14.49, "positions_angstrom": {"Ge": [[1.293, 10.925, 9.156], [3.599, 1.849, 11.241], [2.141, 5.916, 3.317], [0.412, 14.076, 8.068], [9.253, 9.271, 5.939]], "Se": [[1.302, 8.497, 0.123], [8.56, 4.422, 13.724], [9.353, 11.373, 4.815], [8.822, 2.01, 8.94], [5.025, 12.814, 10.509], [11.281, 6.163, 1.366], [10.705, 9.346, 7.824], [10.056, 11.203, 0.881], [4.374, 3.576, 4.846], [6.463, 8.816, 12.229], [12.57, 9.842, 6.431], [9.278, 0.448, 5.489], [10.55, 4.633, 5.494], [9.863, 2.783, 2.529], [4.066, 8.229, 5.262], [7.869, 12.001, 1.074], [4.179, 10.683, 14.297], [2.904, 14.454, 12.468], [13.409, 8.011, 9.661], [5.884, 5.134, 5.686], [14.229, 13.495, 13.858], [5.726, 13.659, 5.848], [13.514, 11.363, 9.748], [2.429, 12.838, 8.326], [11.035, 12.17, 13.472], [14.447, 2.04, 11.568], [3.945, 5.547, 1.74], [11.77, 2.291, 13.906], [6.584, 12.878, 12.25], [4.108, 12.109, 5.184], [8.975, 5.979, 4.47], [9.885, 11.245, 11.653], [2.746, 4.945, 14.25], [11.351, 4.107, 10.777], [7.51, 2.913, 2.788], [4.554, 10.577, 9.999], [4.683, 3.683, 8.651], [10.33, 5.448, 7.735], [12.376, 0.717, 2.31], [8.575, 13.045, 10.974], [6.258, 7.066, 13.796], [10.024, 8.038, 4.054], [7.857, 7.604, 0.944], [8.271, 1.051, 14.033], [5.737, 6.963, 4.167], [12.035, 2.123, 7.535], [4.593, 1.376, 9.125], [4.102, 8.691, 0.828], [14.029, 6.396, 6.316], [14.423, 4.962, 8.196], [5.445, 2.979, 12.31], [10.518, 7.511, 12.707], [7.511, 5.545, 10.47], [13.375, 9.107, 14.418], [3.92, 6.188, 11.248], [0.757, 6.512, 9.705], [7.819, 13.701, 2.723], [10.898, 1.959, 11.753], [4.608, 12.532, 1.563], [2.235, 8.249, 3.799], [7.032, 12.707, 7.588], [2.339, 4.651, 5.331], [10.557, 13.106, 8.177], [13.724, 13.706, 10.103], [4.907, 1.287, 1.102], [0.088, 5.531, 2.226], [1.112, 1.928, 0.792], [7.772, 9.194, 9.098], [2.25, 0.862, 5.578], [1.808, 3.463, 11.209], [7.163, 8.553, 6.866], [0.782, 13.122, 2.912], [4.855, 10.918, 3.307], [1.515, 9.417, 7.3], [2.49, 10.154, 11.061], [13.817, 5.643, 13.145], [13.684, 13.213, 6.2], [13.647, 1.845, 3.949], [1.096, 1.782, 7.448], [4.531, 7.345, 9.247], [4.188, 0.135, 3.011]], "Si": [[13.984, 8.396, 7.462], [9.526, 6.359, 14.438], [5.441, 4.54, 10.675], [12.338, 7.155, 14.041], [9.018, 12.889, 6.475], [7.152, 1.04, 1.523], [10.187, 0.787, 7.552], [9.68, 2.717, 0.247], [0.963, 0.847, 13.273], [6.584, 7.615, 10.248], [0.894, 6.236, 0.192], [10.603, 3.445, 8.748], [14.382, 0.085, 1.38], [0.319, 14.484, 4.684]]}}, "run_times": ["melt and quench on a learned NEP in LAMMPS, and an anneal on PET-MAD-S 1.6, 6 runs (100 atoms): 1,259 to 1,301 s each on 4 vCPUs (AMD EPYC).", "r²SCAN+rVV10 relaxation in VASP, 6 runs (100 atoms): 382 to 1,409 s each on 16 vCPUs (AMD EPYC, Intel Xeon).", "r²SCAN response to a field in VASP, 4 runs (100 atoms): 1,431 to 2,053 s each on 16 vCPUs (AMD EPYC, Intel Xeon).", "r²SCAN+rVV10 force constants in VASP, 4 runs (100 atoms): 406 to 841 s each on 16 vCPUs (AMD EPYC, Intel Xeon).", "r²SCAN+rVV10 elastic constants in VASP, 6 runs (100 atoms): 771 to 1,273 s each on 16 vCPUs (AMD EPYC, Intel Xeon).", "HSE06 levels in VASP, 4 runs (100 atoms): 177 to 357 s each on 16 vCPUs (AMD EPYC).", "r²SCAN optical spectrum in VASP, 4 runs (100 atoms): 474 to 854 s each on 16 vCPUs (AMD EPYC)."]}